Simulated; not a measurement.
{"formula": "Ba3ZrV2O9", "space_group": "C2", "property": "Bader charges", "method": {"name": "r²SCAN+U (U = 1 eV on V), with Bader's analysis of the density", "program": "our DFT code", "known_error": "In our tests on over 100 crystals, our DFT code's and VASP's mean charges of an element differed by 0.01 e in the median, and by about 0.3 e at most, in perchlorates, where our DFT code's match a calculation with all the electrons."}, "notes": ["Sites are numbered by element in the order of the structure's list, and are given only where an element's atoms differ by 0.05 e or more.", "A Bader charge is not an oxidation state: in a salt it's usually smaller, and in an alloy it also counts how the atoms share the space.", "Our own script averages the atoms' charges, and gives any maximum of the density on a bond between two like atoms of a non-metal or metalloid to those atoms.", "The remaining notes are on the crystal's structure and ground state.", "r²SCAN+U can choose the wrong magnetic order, or give one to a crystal that really has none.", "A U can give moments to a compound with one d electron that really has none, as it does the metal SrVO₃, and VO₂, whose ions really pair.", "With a U, an order of the d orbitals can distort a crystal far more than it really does."], "caution": "The crystal's structure or ground state is in some doubt; see the notes after the results.", "structure": {"cell": {"a": 9.952, "b": 5.704, "c": 7.016, "beta": 90.56}, "sites": [["Ba", "2a", 0, 0, 0], ["Ba", "4c", 0.1667, 0.4995, 0.3278], ["Zr", "2b", 0, 0.9982, 0.5], ["V", "4c", 0.1635, 0.4904, 0.8353], ["O", "2a", 0, 0.507, 0], ["O", "4c", 0.0841, 0.2593, 0.6739], ["O", "4c", 0.089, 0.7409, 0.6792], ["O", "4c", 0.1715, 0, 0.3305], ["O", "4c", 0.2459, 0.2852, 0.9919]], "relaxed_in": "r²SCAN+U (U = 1 eV on V)", "starting_structure": "a calculated one from the Alexandria database"}, "values": {"mean_charges_e": {"Ba": 1.58, "Zr": 2.6, "V": 2.19, "O": -1.3}, "charges_of_unlike_sites_e": {"O1": -1.3, "O2": -1.31, "O3": -1.33, "O4": -1.35, "O5": -1.22}, "mean_basin_volumes_Å3": {"Ba": 20.8, "Zr": 9.9, "V": 7.1, "O": 12.5}}, "ground_state": {"method": "r²SCAN+U", "program": "our DFT code", "energy_above_hull_meV_per_atom": 45, "magnetic_order": "antiferromagnetic"}, "notes_on_the_results": {"notes": ["The remaining notes are on the crystal's structure and ground state.", "The crystal's relaxation began in space group P-3m1 with 15 atoms in the primitive cell, and didn't keep that symmetry.", "The lowest calculated mixture of competing phases rests on the fitted energy of V, with which that metal's compounds are usually off by 0.1 eV for each of its atoms, and seldom by over 0.3. Alloys and other metal-rich compounds of V are left out in r²SCAN+U, and one of them might lower the mixture."]}, "run_times": {"this_property": ["Our DFT code, r²SCAN+U single point with Bader charges (30 atoms, 120 k-points, spin-polarised): 1.8 min on 16 vCPUs (AMD EPYC)."]}}